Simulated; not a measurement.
{"conductor": "Rh (fcc)", "boundary": "Σ17 (223)[1-10] symmetric tilt boundary", "disorientation_deg": 61.9, "series": ["The resistance of grain boundaries in Rh (fcc): symmetric tilt about [1-10]", "The resistance of the Σ17 (223)[1-10] symmetric tilt boundary in cubic conductors"], "method": "Landauer transmission at zero bias between two semi-infinite perfect crystals, from plane-wave PAW DFT in our DFT code, in r²SCAN, PBEsol and LAK (the meta-GGA of Lebeda, Aschebrock and Kümmel), all on one structure. The junction's potential comes from a slab of 108 atoms, with about 15 Å or more of each crystal, k-points that span 38 Å or more, a Gaussian smearing of 0.1 eV and no search for lower electronic states. The program then solved that slab again with Fermi–Dirac occupations at 300 K, on k-points that it chose for an error of 1% in the resistance (80 inequivalent ones in r²SCAN, where the table of runs counts the first run's). Each crystal's potential comes from a bulk run of its own. The plane waves fade out smoothly around 450 eV in r²SCAN, 360 eV in PBEsol and 570 eV in LAK. The conductance per area, G, is averaged over the electrons' energies at 300 K, with the atoms at rest, and is summed over 413 inequivalent k-points in r²SCAN, which the program refined. With G₁ and G₂ the perfect crystals' ballistic conductances, the specific resistance is 1/G − (1/G₁ + 1/G₂)/2, a formula that takes the arriving electrons' directions to be randomised. 1 fΩ m² is 10⁻¹⁵ Ω m².", "structure_found_by": "The clean boundary is flat, ordered and at 0 K. 3,727 trials on interatomic potentials, ranked by the learned potential PET-MAD, proposed its forms. r²SCAN relaxed the best in a periodic bicrystal, whose boundaries are about 13 Å apart, and this is the lowest that ended soundly, or the simplest that ties with it. It was then set between two perfect crystals at r²SCAN's lattice, which were held at the offset of that bicrystal's grains, and r²SCAN relaxed the 20 Å between them again, in a slab with about 7 Å or more of each.", "tests": "On 15 ordered grain boundaries in 11 conductors, 25 Å of each crystal in the slab changed the resistance by at most 0.5%. Relaxing a region about 10 Å thicker around each of those boundaries changed its resistance by at most 2%. As a second code, SIESTA with TBtrans repeated 200 of our smaller ordered boundaries in PBEsol, on the same structures and by the same formula. Of those, 95 had a guest, and 183 were drawn at random. It gave no result on 2 more. Our DFT code's whole resistance differed from SIESTA's by a median 1.3%, and by at most 20%.", "lab_check": "This method missed its lab check. As a share of what measured polycrystals show for each boundary crossed, which is itself uncertain by up to twofold, the median resistance of clean coincidence boundaries was about 90% in Al, 20% in Cu and 20% in Ni. Against less certain measurements it was about 50% in Au and 80% in Mo. Aluminium's coherent twin resisted 9 times as much as in its one measurement, in each of two programs. Earlier studies by this method missed too, as real boundaries in bulk metals resisted more than the calculated ones.", "doubts": ["Some of these results are doubtful; see the notes after them."], "results": {"r²SCAN": {"specific_resistance_fOhm_m2": 0.368, "conductance_per_fOhm_m2": 1.232, "perfect_crystal's_ballistic_conductance_per_fOhm_m2": 2.25, "percent_of_channels_reflected": 45.3, "program's_estimate_of_the_k_sum's_error_in_the_conductance_percent": 0.8}, "PBEsol": {"specific_resistance_fOhm_m2": 0.374, "conductance_per_fOhm_m2": 1.219, "perfect_crystal's_ballistic_conductance_per_fOhm_m2": 2.24, "percent_of_channels_reflected": 45.5, "program's_estimate_of_the_k_sum's_error_in_the_conductance_percent": 0.8}, "LAK": {"specific_resistance_fOhm_m2": 0.36, "conductance_per_fOhm_m2": 1.249, "perfect_crystal's_ballistic_conductance_per_fOhm_m2": 2.27, "percent_of_channels_reflected": 45.0, "program's_estimate_of_the_k_sum's_error_in_the_conductance_percent": 0.8}}, "range_across_methods_as_percent_of_their_mean": 3.5, "resistivity_that_one_such_boundary_across_a_line_every_10_nm_would_add_uOhm_cm": {"r²SCAN": 3.68, "PBEsol": 3.74, "LAK": 3.6}, "copper_calculated_likewise": {"boundary": "Σ17 (223)[1-10] symmetric tilt boundary", "specific_resistance_fOhm_m2": {"r²SCAN": 0.138, "PBEsol": 0.138, "LAK": 0.142}, "this_boundary's_over_that": {"r²SCAN": 2.7, "PBEsol": 2.7, "LAK": 2.5}}, "the_boundary": {"about": "In r²SCAN, for the clean boundary in the periodic bicrystal. A bond joins atoms within 3.24 Å. An atom is disturbed if its neighbours lie, as a root mean square, over a tenth of the shortest bond from their places in either grain.", "lattice_constants_A": [3.801, 3.801, 3.801], "energy_J_m2": 1.18, "excess_volume_A3_per_A2": 0.19, "repeat's_area_A2": 29.8, "the_boundary's_plane_is": "a glide plane", "disturbed_atoms_per_nm2": 33.6, "net_bonds_missing_per_nm2": 13.4, "shortest_distances_A": {"bicrystal": {"Rh–Rh": 2.56}, "bulk": {"Rh–Rh": 2.69}}}, "its_electrons": {"method": "r²SCAN", "percent_reflected_at_0.15_eV_below_the_Fermi_level_at_it_and_0.15_eV_above": [46, 45, 45], "least_and_most_Bader_charge_e": {"between_the_crystals": {"Rh": [-0.03, 0.03]}, "in_the_lower_crystal": {"Rh": 0.0}}}, "structure": {"repeat_in_the_plane_A": [[2.6874, 0.0, 0.0], [0.0, 11.0806, 0.0]], "lower_crystal": {"fills_the_heights_below_A": 2.861, "vectors_A": [[-2.6874, 0.0, 0.0], [0.0, -11.0806, 0.0], [1.3437, -2.2813, 0.4609]], "atoms_A": [["Rh", 2.016, 8.31, 6.318]]}, "atoms_between_A": [["Rh", 0.672, 2.12, 3.096], ["Rh", 2.016, 10.916, 3.556], ["Rh", 0.672, 8.637, 4.022], ["Rh", 2.016, 6.355, 4.469], ["Rh", 0.672, 4.077, 4.947], ["Rh", 2.016, 1.793, 5.378], ["Rh", 0.672, 10.582, 5.869], ["Rh", 2.016, 8.31, 6.331], ["Rh", 0.672, 6.025, 6.77], ["Rh", 2.016, 3.747, 7.264], ["Rh", 0.672, 1.478, 7.658], ["Rh", 2.016, 10.264, 8.173], ["Rh", 0.672, 7.986, 8.631], ["Rh", 2.016, 5.719, 9.056], ["Rh", 0.672, 3.416, 9.598], ["Rh", 2.016, 1.14, 9.915], ["Rh", 0.672, 9.963, 10.533], ["Rh", 2.016, 7.759, 10.948], ["Rh", 0.672, 5.352, 11.299], ["Rh", 0.672, 0.924, 12.108], ["Rh", 2.016, 3.205, 12.082], ["Rh", 0.672, 8.746, 13.19], ["Rh", 2.016, 6.464, 13.164], ["Rh", 2.016, 10.892, 13.973], ["Rh", 0.672, 2.218, 14.324], ["Rh", 2.016, 4.423, 14.739], ["Rh", 0.672, 6.681, 15.357], ["Rh", 2.016, 8.957, 15.674], ["Rh", 0.672, 0.178, 16.216], ["Rh", 2.016, 2.446, 16.641], ["Rh", 0.672, 4.724, 17.098], ["Rh", 2.016, 7.018, 17.614], ["Rh", 0.672, 9.287, 18.008], ["Rh", 2.016, 0.485, 18.502], ["Rh", 0.672, 2.769, 18.941], ["Rh", 2.016, 5.042, 19.403], ["Rh", 0.672, 7.333, 19.894], ["Rh", 2.016, 9.617, 20.325], ["Rh", 0.672, 0.815, 20.803], ["Rh", 2.016, 3.097, 21.25], ["Rh", 0.672, 5.375, 21.716], ["Rh", 2.016, 7.661, 22.176]], "upper_crystal": {"fills_the_heights_above_A": 22.411, "vectors_A": [[2.6874, 0.0, 0.0], [0.0, 11.0806, 0.0], [-1.3437, 2.2813, 0.4609]], "atoms_A": [["Rh", 0.672, 2.77, 18.954]]}}, "notes_on_the_results": {"doubts": ["In the transmission's longer slab r²SCAN leaves a force of 0.11 eV/Å on a relaxed atom."]}, "run_times": ["r²SCAN relaxation between two leads, in our DFT code (72 atoms): 9 s on one H200.", "r²SCAN transmission in our DFT code (108 atoms): 150 s on one H200.", "PBEsol transmission in our DFT code (108 atoms): 127 s on one H200.", "LAK transmission in our DFT code (108 atoms): 183 s on one H200."]}